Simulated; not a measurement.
{"formula": "YAl7N8", "space_group": "Cm", "property": "elastic stiffness", "method": {"name": "r²SCAN, from the stresses under strains of about 1% with the atoms relaxed, at 0 K", "program": "dft", "known_error": "In our tests of r²SCAN on semiconductors and insulators without moments, the bulk modulus was typically 6% from the measured one (167 crystals), and the shear modulus 4%, mostly too high (57)."}, "notes": ["The constants are the independent ones, in Voigt's notation, with x along a and y in the plane of a and b.", "The first three moduli are a polycrystal's, as Hill's means of Reuss's and Voigt's bounds, and they give the sound speeds and the Debye temperature. The hydrostatic bulk modulus is a single crystal's, in the limit of zero pressure. The minimum conductivity is Cahill's estimate of what vibrations alone would carry in the same solid fully disordered, at high temperature, and isn't the crystal's.", "An elastically stable crystal can still have unstable vibrations.", "The remaining notes are on the crystal's structure and ground state.", "The gap in r²SCAN is typically 20 to 30% too narrow, by our tests."], "values": {"bulk_modulus_GPa": 188, "shear_modulus_GPa": 93.1, "young_modulus_GPa": 240, "poisson_ratio": 0.29, "elastically_stable": true, "elastic_constants_GPa": {"C11": 300, "C12": 122, "C13": 125, "C22": 313, "C23": 126, "C33": 335, "C44": 89.1, "C55": 93.5, "C66": 93.6, "C15": -2.2, "C25": 13.2, "C35": 4.5, "C46": 10.8}, "density_g_per_cm3": 3.59, "hydrostatic_bulk_modulus_GPa": 187, "bulk_modulus_bounds_GPa": [187, 188], "shear_modulus_bounds_GPa": [92.6, 93.6], "universal_anisotropy_index": 0.06, "bulk_over_shear_modulus": 2.02, "young_moduli_along_x_y_z_GPa": [232, 242, 262], "linear_compressibilities_along_x_y_z_per_TPa": [1.93, 1.81, 1.59], "longitudinal_sound_speed_km_per_s": 9.33, "transverse_sound_speed_km_per_s": 5.1, "mean_sound_speed_km_per_s": 5.68, "debye_temperature_K": 754, "minimum_lattice_thermal_conductivity_W_per_m_K": 2.2}, "structure": {"cell": {"a": 10.182, "b": 6.377, "c": 7.505, "beta": 132.21}, "sites": [["Y", "2a", 0, 0, 0], ["Al", "2a", 0.0957, 0, 0.6747], ["Al", "2a", 0.5066, 0, 0.017], ["Al", "2a", 0.5782, 0, 0.6701], ["Al", "4b", 0.2526, 0.2555, 0.5069], ["Al", "4b", 0.3453, 0.2474, 0.1841], ["N", "2a", 0.219, 0, 0.0078], ["N", "2a", 0.285, 0, 0.6752], ["N", "2a", 0.7011, 0, 0.0124], ["N", "2a", 0.7467, 0, 0.6391], ["N", "4b", 0.0348, 0.2706, 0.1953], ["N", "4b", 0.4445, 0.2547, 0.5126]], "relaxed_in": "r²SCAN", "starting_structure": "an ordered model of a disordered alloy, made by putting other elements into a structure from the Materials Project or the Crystallography Open Database and relaxing it with the learned potential PET-OMat"}, "ground_state": {"method": "r²SCAN", "program": "dft", "energy_above_hull_meV_per_atom": 152, "magnetic_order": "none"}, "run_times": {"this_property": ["r²SCAN relaxation in a fixed cell for the elastic constants, 9 runs (16 atoms, 108 k-points): from 8 s (4 steps) to 19 s (5 steps) on 16 vCPUs (AMD EPYC), summing to 1.8 min."]}}